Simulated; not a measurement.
{"formula": "RhIrPt14", "space_group": "Amm2", "property": "magnetic ground state among collinear orders", "method": {"name": "r²SCAN", "program": "dft", "known_error": "On metals with no moment on V to Ni or in an f shell in our tests, it told rightly whether a magnet has a net moment or is an antiferromagnet in 4 of 7, gave moments to 7 of 18 that have no magnetic order, and made weak magnets' moments several times too large. Its competing phases and elements may have used any of our builds. Put on one zero, their energies agreed within 0.13 meV per atom in nine of ten, but about one magnetic run in fifty ended in another state."}, "notes": ["The moments are spins alone, and a site's is that within a sphere whose radius is about 0.4 of its atom's shortest bond.", "A label such as Pt1 counts that element's sites, in the structure's order.", "The polarisation is averaged over about 0.1 eV.", "r²SCAN can give a metal moments that are too large, or that the real one lacks, and can choose the wrong order."], "caution": "Some of these results are doubtful; see the notes after them.", "values": {"magnetic_order": "ferromagnetic", "kind_of_order_is_decided_in_this_method": true, "net_moment_μB_per_formula_unit": 5.19, "magnetisation_T": 0.25, "site_moments_μB": {"Rh": 0.9, "Ir": 0.57, "Pt1": 0.17, "Pt2": 0.23, "Pt3": 0.27, "Pt4": 0.29, "Pt5": 0.3, "Pt6": 0.25, "Pt7": 0.31}, "spin_polarisation_at_fermi_level_percent": 2, "list_of_orders": [{"order": "parallel spins", "energy_meV_per_magnetic_atom": 0}, {"order": "spins opposed in all of the Pt7–Pt7 pairs at 4.68 Å, none of the Ir–Rh pairs at 4.79 Å and none of the Rh–Rh pairs at 5.53 Å (0.4 μB on Ir and 0.2 μB on Pt)", "energy_meV_per_magnetic_atom": 10.9}, {"order": "spins opposed in all of the Ir–Rh pairs at 4.79 Å and 2/3 of the Rh–Rh pairs at 5.53 Å (0.7 μB on Rh, 0.3 μB on Ir and 0.1 μB on Pt)", "energy_meV_per_magnetic_atom": 12.3}]}, "structure": {"cell": {"a": 9.195, "b": 5.523, "c": 9.577}, "sites": [["Rh", "2a", 0, 0, 0], ["Ir", "2a", 0, 0, 0.5001], ["Pt", "2b", 0.5, 0, 0.1672], ["Pt", "2b", 0.5, 0, 0.6672], ["Pt", "4c", 0.2476, 0, 0.3346], ["Pt", "4c", 0.2489, 0, 0.8344], ["Pt", "4d", 0, 0.2497, 0.7505], ["Pt", "4e", 0.5, 0.2499, 0.4176], ["Pt", "8f", 0.2453, 0.2498, 0.5831]], "relaxed_in": "r²SCAN", "starting_structure": "a calculated one from the Alexandria database"}, "ground_state": {"method": "r²SCAN", "program": "dft", "energy_above_hull_meV_per_atom": 53}, "notes_on_the_results": {"notes": ["By their coarse meshes of k-points, the list's energies can be several meV off.", "This is the lowest state found from 28 collinear starts. The list's distances and energies, per Rh or Ir atom, are from rougher runs with fewer k-points, on the structure relaxed from parallel spins. With the two compared states relaxed and with the full k-points, the best other state lies 8.2 meV per Rh or Ir atom higher. Most of the moment lies outside the spheres of the atoms that count as magnetic, so these energies aren't couplings between those atoms' spins. The list leaves out further states, from +14.5 up.", "Its bands and formation energy have no values with spin–orbit coupling, since the run with it ended with other moments than the run without, which may or may not be the coupling's doing.", "The sizes of their spin moments in μB with the coupling, and in brackets without it, are: Rh 0.00 (0.76), Ir 0.00 (0.45), Pt 0.00 (0.15 to 0.29), net 0.00 (4.58) per formula unit.", "The ground state leaves out spin–orbit coupling, which is strong on Rh, and can change or remove the moments, and with them the order and any gap."]}}